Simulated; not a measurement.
{"formula": "FeInCr2O8", "space_group": "C2/m", "property": "refractive index and optical absorption", "method": {"name": "r²SCAN+U by independent particles, moved to HSE06's gap, without excitons, local fields, phonons or spin–orbit coupling", "program": "dft", "known_error": "We have no test on magnets, and in our tests on 54 other crystals with direct gaps over 1.2 eV, it missed the refractive index measured below the gap by 3% on average."}, "notes": ["Spin–orbit coupling, which is left out, may change the gap and this spectrum.", "HSE06 can hold up moments and open a false gap in a compound that is really a metal, as many with one d electron or a mixed valence are.", "The onsets share the error of HSE06's gap. In our tests on 44 magnetic insulators of 3d metals, HSE06 missed the measured gap, mostly an edge of absorption, by 0.7 eV on average, and was usually too wide.", "Coordinates of k are in the reciprocal axes of the conventional cell.", "The remaining notes are on the crystal's structure and ground state.", "In our tests on oxides, the gap in r²SCAN with a U missed measured ones by 0.5 eV on average, and was about as often too wide as too narrow.", "r²SCAN+U can choose the wrong magnetic order, or give one to a crystal that really has none."], "caution": "Some of these results are doubtful; see the notes after them.", "values": {"refractive_index_at_long_wavelengths": 3.3, "electronic_permittivity": 10.9, "refractive_index_at_589_nm": 1.43, "refractive_index_at_589_nm_by_polarisation": {"at 24° from a": 1.43, "along b": 1.2, "at 23° from c": 2.02}, "birefringence_at_long_wavelengths": 1.026, "birefringence_at_589_nm": 0.812, "abbe_number": null, "onset_of_direct_absorption_at_1_per_μm_eV": 1.09, "onset_above_band_gap_eV": 0.04, "onset_of_direct_absorption_at_10_per_μm_eV": 1.09, "direct_absorption_at_589_nm_per_μm": 13, "efficiency_of_an_ideal_solar_cell_0.5_μm_thick_by_direct_absorption_percent": 30.8}, "structure": {"cell": {"a": 8.377, "b": 5.595, "c": 6.502, "beta": 90.92}, "sites": [["Fe", "2a", 0, 0, 0], ["In", "2c", 0, 0, 0.5], ["Cr", "4i", 0.358, 0, 0.2459], ["O", "4i", 0.2293, 0, 0.0508], ["O", "4i", 0.2519, 0, 0.4576], ["O", "8j", 0.0271, 0.2423, 0.7618]], "relaxed_in": "r²SCAN+U (U = 2.5 eV on Fe and 1 eV on Cr)", "starting_structure": "a calculated one from the Open Quantum Materials Database"}, "ground_state": {"method": "r²SCAN+U", "program": "dft", "energy_above_hull_meV_per_atom": 88, "magnetic_order": "ferrimagnetic", "kind_of_order_is_decided_in_this_method": false}, "notes_on_the_results": {"notes": ["Every transition is moved up by 0.93 eV, which makes the least direct gap 1.09 eV, as in HSE06. The band gap in HSE06 is 1.05 eV, and without phonons nothing is absorbed between the two.", "The transition across r²SCAN+U's least direct gap, at a point near k = (0.53, 0, 0.35), is weak: its Kane energy 2|p|²/m is 0.18 eV, as a mean over polarisations. No transition at that point up to 3.0 eV higher has a mean Kane energy of 1 eV. But absorption is strong just above that gap, so the transition across the least direct gap doesn't describe the edge.", "Up to 8 eV, the mean ε₂, smoothed by 0.1 eV, has peaks of 27 at 1.2 eV and 1.9 at 2.8 eV.", "Light of 589 nm lies above the direct gap, so the index there is the real part of a complex one, which we haven't tested and which can change fast with the wavelength. The mean index rises by 0.3561 from 656 to 486 nm, for an Abbe number of 1.2, which doesn't count, since the crystal absorbs at or near those wavelengths.", "Sunlight (AM1.5G) offers 45.8 mA/cm² above the band gap of 1.05 eV, of which a film 500 nm thick on a mirror, with no reflection at its front, absorbs 44.4. With only the radiative loss of a perfect absorber with that gap, a film's efficiency would be 30.8%. That is as uncertain as the absorption near the edge.", "The shift exceeds the gap that it corrects, so the strength of the absorption near the edge is uncertain. Where that absorption is strong, the index is uncertain too, even at long wavelengths. In a magnet one shift for all transitions is crude, and those within an ion's own shell, which colour many such crystals, are missing. Its magnetic order, with its orbitals, has less symmetry than the given structure, and so adds to any difference between polarisations. Domains, or warmth, would average that part out.", "The remaining notes are on the crystal's structure and ground state.", "The magnetic order is undecided, since the lowest states are too close to rank with confidence.", "In its magnetic order, a distortion shifts atoms by up to 0.01 Å, which is averaged out in the structure that is given."]}, "run_times": {"this_property": ["HSE06 single point with band energies (12 atoms, 48 k-points, bands at 10 k-points, spin-polarised): 48 s on 16 vCPUs (AMD EPYC).", "r²SCAN+U single point with independent-particle optics (12 atoms, 576 k-points, 144-point k-mesh for the optics, 104 bands, k·p interpolation between the k-points, spin-polarised): 68 s on 16 vCPUs (AMD EPYC).", "r²SCAN+U single point with independent-particle optics (12 atoms, 576 k-points, 1 k-point for the optics, 30 empty bands, spin-polarised): 2.1 min on 16 vCPUs (AMD EPYC).", "Together these used 64 vCPU-minutes."]}}